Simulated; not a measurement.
{"formula": "FeSb3", "space_group": "Im-3", "property": "electric field gradients and quadrupole couplings", "method": {"name": "r²SCAN", "program": "dft", "known_error": "In our tests on 74 crystals, none a known magnet or with a U, 83 quadrupole couplings lay typically 10% from the measured ones, but small ones can be far off, and in four salts with nearly degenerate d orbitals Fe's Mössbauer splittings were mostly 1.6 to 3 times too large."}, "notes": ["The gradients are for atoms at rest. Vzz is the tensor's principal value of largest size. A coupling is the size of eQVzz/h, for the isotope's tabulated quadrupole moment Q (Stone, IAEA, INDC(NDS)-0833, 2021).", "Spin–orbit coupling is left out, which can move the gradients at and beside Sb. In our tests it moved some heavy elements' by next to nothing, and Bi's in Bi₂Se₃ by over half.", "The gradients are those of the magnetic state, whose order, uneven filling of the orbitals or slight distortion can give a site a gradient or an asymmetry that the structure's symmetry forbids. Where it makes a site's atoms differ, the largest is given. An NQR line leaves out the hyperfine field of that order, which would split it.", "The remaining notes are on the crystal's structure and ground state.", "r²SCAN puts the magnetic metals Cr, Fe and Co too low in energy beside many of their compounds, so one that has been made can seem unstable, most of all where that element is among its competing phases.", "r²SCAN can give a metal moments that are too large, or that the real one lacks, and can choose the wrong order."], "caution": "Some of these results are doubtful; see the notes after them.", "structure": {"cell": {"a": 9.2}, "sites": [["Fe", "8c", 0.25, 0.25, 0.25], ["Sb", "24g", 0, 0.1575, 0.338]], "relaxed_in": "r²SCAN", "starting_structure": "a calculated one from the Materials Project"}, "values": {"sites": {"Fe": {"Vzz_1e21_V_per_m2": 6.41, "asymmetry": 0.0}, "Sb": {"Vzz_1e21_V_per_m2": -18.6, "asymmetry": 0.66, "Vzz_axis": "along ⟨100⟩", "isotope": "121Sb", "quadrupole_coupling_size_MHz": 244, "highest_NQR_line_MHz": 68.4}}}, "ground_state": {"method": "r²SCAN", "program": "dft", "energy_above_hull_meV_per_atom": 49, "magnetic_order": "antiferromagnetic"}, "notes_on_the_results": {"notes": ["By Löwdin's projections, Sb's p orbital along the axis of Vzz holds 1.23 electrons, and the two across it 1.06 each on average. These counts move charge from anions to cations, so they compare only between sites with like neighbours, and to about 0.03 electron. In our tests an imbalance of under 0.2 electron followed the gradient poorly.", "At Fe, a coarser mesh of k-points may change the gradient by up to a quarter, or by 0.04 × 10²¹ V/m² where it is small.", "The remaining notes are on the crystal's structure and ground state.", "The ground state's bands, in r²SCAN, touch or overlap only slightly, and that functional can close a real gap."]}, "run_times": {"this_property": ["r²SCAN single point with electric field gradients, 2 runs (32 atoms, spin-polarised): 36 s (128 k-points) and 39 s (5×5×5 k-mesh) on 16 vCPUs (AMD EPYC).", "r²SCAN single point (32 atoms, 128 k-points, spin-polarised): 55 s on 16 vCPUs (AMD EPYC).", "Together these used 35 vCPU-minutes."]}}